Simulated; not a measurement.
{"formula": "NaLiCO3", "space_group": "P-6", "property": "effective masses", "method": {"name": "r²SCAN without spin–orbit coupling or phonons, as the bare bands' conductivity masses, averaged over each edge's carriers at 300 K", "program": "The DFT code and BoltzTraP2 26.3.1", "known_error": "We have no test on bands as narrow as its holes', whose masses depend strongly on the functional, and whose real carriers often hop as small polarons, while in our tests the electrons' masses of 12 semiconductors were 8% off HSE06's."}, "notes": ["A carrier's mass is the harmonic mean over directions.", "The distance to the next band is the least at one k-point, among the states within 0.1 eV of the edge.", "A density-of-states mass gives the effective density of states at 300 K, and can lie under the conductivity mass where a band isn't parabolic.", "Values are capped at 50 mₑ. A heavier mass is only rough, and the interpolation's noise can make it far too light.", "The remaining notes are on the crystal's structure and ground state.", "The gap in r²SCAN is typically 20 to 30% too narrow, by our tests."], "values": {"electron_mass_mₑ": 0.68, "electron_masses_by_direction_mₑ": {"in the ab plane": 0.78, "along c": 0.53}, "electron_density_of_states_mass_mₑ": 0.68, "effective_density_of_conduction_states_at_300_K_per_cm3": 1.4e+19, "conduction_bottom_at": "Γ", "distance_to_the_next_conduction_band_eV": 0.47, "hole_mass_mₑ": 12, "hole_masses_by_direction_mₑ": {"in the ab plane": 8.5, "along c": "over 50"}, "hole_density_of_states_mass_mₑ": 9.4, "effective_density_of_valence_states_at_300_K_per_cm3": 7.2e+20, "valence_top_at": "A", "distance_to_the_next_valence_band_eV": 0.04}, "structure": {"cell": {"a": 14.302, "c": 3.28}, "sites": [["Na", "3j", 0.077, 0.2175, 0], ["Na", "3j", 0.1077, 0.5358, 0], ["Na", "3j", 0.4526, 0.2127, 0], ["Li", "3k", 0.2093, 0.7685, 0.5], ["Li", "3k", 0.2275, 0.1413, 0.5], ["Li", "3k", 0.5126, 0.414, 0.5], ["C", "1b", 0, 0, 0.5], ["C", "1d", "1/3", "2/3", 0.5], ["C", "1f", "2/3", "1/3", 0.5], ["C", "3j", 0.0151, 0.6804, 0], ["C", "3k", 0.3421, 0.0119, 0.5], ["O", "3j", 0.1165, 0.7107, 0], ["O", "3j", 0.2493, 0.233, 0], ["O", "3j", 0.4213, 0.3659, 0], ["O", "3k", 0.0813, 0.3376, 0.5], ["O", "3k", 0.0938, 0.0081, 0.5], ["O", "3k", 0.2403, 0.5799, 0.5], ["O", "3k", 0.3351, 0.0983, 0.5], ["O", "3k", 0.4355, 0.019, 0.5], ["O", "3k", 0.5722, 0.3232, 0.5]], "relaxed_in": "r²SCAN", "starting_structure": "a calculated one from the Materials Project"}, "ground_state": {"method": "r²SCAN", "program": "dft", "energy_above_hull_meV_per_atom": 0, "magnetic_order": "none"}, "notes_on_the_results": {"notes": ["Holes, whose edge lies at A: 8.46 mₑ in the ab plane and 61 along c, with a harmonic mean of 11.9. Their density-of-states mass, with all bands and valleys, is 9.35 mₑ. At the edge's own wavevector, the next band lies 0.13 eV lower. Among the states within 0.1 eV of the edge, that vertical distance falls to about 0.04 eV."]}, "run_times": {"this_property": ["r²SCAN single point with band energies, 5 runs (54 atoms, 28 k-points): from 21 s (bands at 21 k-points) to 4.1 min (bands at 320 k-points) on 16 vCPUs (AMD EPYC), summing to 8.8 min.", "BoltzTraP2, band interpolation and Boltzmann transport (54 atoms, 15 bands, 163 irreducible k-points): 6 s on 4 vCPUs (AMD EPYC).", "Together these used 2.4 vCPU-hours."]}}